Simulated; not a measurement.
{"formula": "Mg8Ir2Sn", "space_group": "Immm", "property": "orbital make-up of the electronic states", "method": {"name": "r²SCAN, with Löwdin's projections of the states", "program": "our DFT code", "known_error": "In our tests on 61 crystals, our DFT code and VASP agreed within 0.05 eV on a centre and 1 point on a share nine times in ten, but another choice of orbitals often changes a share by 10 to 60% of itself, and typically moves a centre by 0.1 eV, or by 0.3 for an early metal's d and 0.7 for a metal's p."}, "notes": ["Our DFT code projects the states on free atoms' orbitals, made orthogonal by Löwdin's method, and our own script averages over energy, so counts and shares are approximate.", "A shell's centre is the mean energy of the middle 80% of its filled states, over all its element's atoms, and its marks are the means around their 10% and 90% points. Its count includes its share of the bonds, so a formally empty shell has one too.", "Energies are from the Fermi level, and states are counted down to −12 eV, or −17 for Sn 5s and Sn 5p. A shell may have gaps between its marks, so its centre is a mean and needn't be a level. Weight in a distant band can pull a mark far out, and the centre too.", "Densities of states are of both spins, and are converged to about 5%, except beside narrow peaks and in dips. Those at the Fermi level are averaged over about 0.1 eV, so beside a steep edge they take in its tail.", "These states are calculated without spin–orbit coupling, which would split Ir 5d and Sn 5p."], "caution": "Some of these results are doubtful; see the notes after them.", "structure": {"cell": {"a": 4.422, "b": 6.945, "c": 13.638}, "sites": [["Mg", "4g", 0, 0.3065, 0], ["Mg", "4i", 0, 0, 0.1651], ["Mg", "8l", 0, 0.2175, 0.3366], ["Ir", "4j", 0.5, 0, 0.3169], ["Sn", "2b", 0, 0.5, 0.5]], "relaxed_in": "r²SCAN", "starting_structure": "a calculated one from the Alexandria database"}, "values": {"filled_shells": {"Ir 5d": {"electrons_per_atom": 8.8, "centre_eV": -2.12, "lower_mark_eV": -3.2, "upper_mark_eV": -1.2}, "Sn 5s": {"electrons_per_atom": 1.8, "centre_eV": -7.66, "lower_mark_eV": -9.1, "upper_mark_eV": -2.9}, "Sn 5p": {"electrons_per_atom": 4.4, "centre_eV": -2.79, "lower_mark_eV": -5.1, "upper_mark_eV": -0.7}}, "states_at_the_fermi_level_per_eV_per_atom": 0.31, "mean_states_per_eV_per_atom_in_ranges_from_the_fermi_level": {"−1.5 to 0 eV": 0.41, "−0.3 to 0 eV": 0.35, "0 to 0.3 eV": 0.29, "0 to 1.5 eV": 0.3}, "shares_at_the_fermi_level_percent": {"Ir 5d": 22, "Sn 5p": 11, "Sn 5s": 1, "the rest": 67}, "states_at_the_fermi_level_per_eV_per_atom_of_its_element": {"Ir 5d": 0.37, "Sn 5s": 0.031, "Sn 5p": 0.36}}, "ground_state": {"method": "r²SCAN", "program": "our DFT code", "energy_above_hull_meV_per_atom": 48, "magnetic_order": "none"}, "notes_on_the_results": {"notes": ["Within 1.5 eV of the Fermi level the density of states, per eV and atom and averaged over about 0.1 eV, is highest (0.71) at the lower end of that range. Within 1.5 eV of the Fermi level it is lowest (0.20) at the upper end of that range.", "The rest of the states lies in shells that aren't named, such as most elements' outer s, or in no orbital, as between the atoms. At the Fermi level it is so large that the named shells are a poor description. Most metals' empty p shells aren't projected on, so their neighbours' counts and shares take in part of that weight."]}, "run_times": {"this_property": ["Our DFT code, r²SCAN single point with density of states (11 atoms, 9×9×9 k-mesh, 16×16×16 k-mesh for the density of states): 66 s on 16 vCPUs (Intel Xeon)."]}}